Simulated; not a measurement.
{"step": "BH3* → BH2* + H*", "face": "Rh(111)", "about": "Part of a network of reactions for the thermal atomic layer deposition of Rh on itself. The slab was cut from the crystal at rev-vdW-DF2's lattice (a = 3.811 Å), and is 6.6 Å thick, with its lowest 50% of atoms held. In rev-vdW-DF2's tests of this slab with Cl, CO and an adatom, a finer k-mesh than the energies' moved an energy of adsorption by up to 0.01 eV (0.6%), a wider cell (where the site was the same) by 0.04 eV (2.1%), and more held layers by 0.06 eV (3.0%), where the percentages are of those energies' mean size. The clean slab has no moment in rev-vdW-DF2, but r²SCAN+rVV10 has a magnetic state that is 3 meV an atom lower, which isn't used.", "method": "Plane-wave PAW DFT in our DFT code. rev-vdW-DF2 made the structures and vibrations, from starts that learned potentials proposed, and r²SCAN+rVV10, optB88-vdW and RPBE are single points on those structures. optB88-vdW is close kin to rev-vdW-DF2, so their agreement shows little, and RPBE has no dispersion, so it binds large fragments too weakly. A star marks what is adsorbed. Each fragment is alone in its cell on a clean face, where a film that grows is crowded and rough. Energies are electronic, with no zero-point energy unless they say so. The slab is Rh64, with its lowest 32 atoms held, in a cell of 1.01 nm² by 22.5 Å, with a dipole correction. Its k-mesh is 2×2 shifted for structures and 3×3 shifted for energies, which are extrapolated from a Gaussian smearing of 0.2 eV. Each energy had a search for lower electronic states. rev-vdW-DF2's also tested for a magnet, and the other methods have spin only where it found one. Wavenumbers are with the slab held still, so by the reduced mass the stretch of a bond to one of its atoms is too low, by up to about half where that atom is much the lighter. Reactants and products are each at their lowest found, and apart, from runs that aren't among those timed here. Free molecules and solids were relaxed in rev-vdW-DF2 too, in cells and meshes of their own, and each method has one cutoff for them and the slab. Atoms count as bonded within 1.22 times the sum of their covalent radii plus 0.1 Å, and hollows of different stacking aren't told apart.", "search": "The learned potential PET-MAD began 18 scans and 40 guesses with the bonds half made, and refined the lowest, which it also tried at 24 other places. Another learned potential climbed from 32 copies of the lowest tops. DFT tried 3 of the lowest paths, and a lower one may exist. Moves between sites and conformers are taken to be faster than the step. One calculator jumped between all these structures, which is the likely cause of any warning on its trajectory's energy.", "known_errors": ["Against 15 barriers of small molecules on Ru, Rh, Ir and NiAl, derived from measurements (three are those of functionals that match molecular beams, one of them RPBE), the mean absolute error was 0.41 eV (46% of the mean size) in rev-vdW-DF2, 0.50 (55%) in r²SCAN+rVV10, 0.35 (39%) in optB88-vdW and 0.16 (18%) in RPBE. On average rev-vdW-DF2 put the 7 from the gas 0.56 eV (77%) too low, the 5 splittings on the surface 0.29 eV (31%) too low and the 3 recombinations 0.28 eV (22%) too high. In rev-vdW-DF2, 29 differences between them of over 0.2 eV (0.87 on average) were 58% off, and 86% had the right sign. So rev-vdW-DF2 missed our pass mark (0.2 eV and 25%, with differences under 50% off and 85% right in sign). RPBE met it. Trends between faces are barely tested. No measured case had a halogen, a precursor or a large ligand, or was on Mo or a silicide.", "A random 162 steps were searched again on PET-MAD alone, about three times as hard and from another seed. In rev-vdW-DF2 its top was over 0.1 eV lower (about 14% of a typical barrier) in 24, and that much higher in 11. Only 10 of the lower ones were converged saddles that lead to the products, and those were at most 0.5 eV lower.", "As a test of the program alone, VASP made r²SCAN+rVV10 single points on the same structures for 1099 steps of smaller fragments without spin. Its barriers differed from our DFT code's by a mean 0.004 eV (0.6% of their mean size), and by at most 0.03."], "outcome": "The top is a saddle that was converged on DFT's forces, with a negative curvature along its mode. DFT relaxations from its two sides gave the structures before and after it. Those could stop at 0.05 eV/Å, so either may be a shelf and no true minimum.", "top_above_the_reactants_eV": {"rev-vdW-DF2": 0.1, "r²SCAN+rVV10": 0.12, "optB88-vdW": 0.07, "RPBE": 0.03, "range": "0.09 eV, of values near zero (0.05 eV without RPBE)"}, "top_above_the_free_molecule_eV": {"rev-vdW-DF2": -2.59, "r²SCAN+rVV10": -2.93, "optB88-vdW": -2.37, "RPBE": -2.0, "range": "0.93 eV, 38% of their mean size (0.56 eV without RPBE)", "signs": "agree"}, "reaction_energy_eV": {"rev-vdW-DF2": -0.12, "r²SCAN+rVV10": -0.12, "optB88-vdW": -0.13, "RPBE": -0.17, "range": "0.05 eV, 37% of their mean size (0.01 eV without RPBE)", "signs": "agree"}, "rates": {"about": "By transition-state theory, at kT/h over the highest in free energy of the top and the two sides, with no tunnelling, diffusion or count of equivalent paths. Where two fragments meet, a constant is per site, and is to be multiplied by both coverages. The adsorbate's atoms vibrate harmonically on a rigid slab, with imaginary modes and those under 50 cm⁻¹ raised to that, which understates the entropy of what is loosely bound.", "°C": [200, 300, 400], "forward": {"rev-vdW-DF2_zero_point_change_to_the_top_eV": -0.06, "rev-vdW-DF2_prefactor_over_the_top_at_300_°C_per_s": "2.8e+13", "log10_rate_constant_per_s": {"rev-vdW-DF2": [13.0, 13.1, 13.1], "r²SCAN+rVV10": [12.8, 13.0, 13.1], "optB88-vdW": [13.0, 13.1, 13.1], "RPBE": [13.0, 13.1, 13.1], "range": [0.2, 0.1, 0.0], "range_without_RPBE": [0.2, 0.1, 0.0]}}, "backward": {"rev-vdW-DF2_zero_point_change_to_the_top_eV": 0.0, "rev-vdW-DF2_prefactor_over_the_top_at_300_°C_per_s": "1.3e+13", "log10_rate_constant_per_s": {"rev-vdW-DF2": [10.8, 11.1, 11.4], "r²SCAN+rVV10": [10.6, 11.1, 11.4], "optB88-vdW": [10.7, 11.1, 11.3], "RPBE": [10.3, 10.7, 11.1], "range": [0.5, 0.4, 0.3], "range_without_RPBE": [0.2, 0.0, 0.1]}}, "from_the_gas": {"about": "Of an ideal gas that is trapped at every collision, and then either leaves or takes this step, on 15 sites a nm².", "collisions_per_site_and_s_at_10_Pa": [22000.0, 20000.0, 18000.0], "log10_chance_per_collision": {"rev-vdW-DF2": [0.0, 0.0, 0.0], "r²SCAN+rVV10": [0.0, 0.0, 0.0], "optB88-vdW": [0.0, 0.0, 0.0], "RPBE": [0.0, 0.0, 0.0], "range": [0.0, 0.0, 0.0], "range_without_RPBE": [0.0, 0.0, 0.0]}}}, "in_rev-vdW-DF2": {"apart": {"BH3*": "B to 3 Rh; H to 1 Rh (×3)", "BH2*": "B to 3 Rh; H to 1 Rh", "H*": "H to 3 Rh"}, "along_the_path": {"before": {"eV_against_the_top_on_the_structures_mesh": -0.06, "parting_B1–H2_Å": 1.43, "bonded": "B to 3 Rh; H to 1 Rh (×2)"}, "top": {"eV_against_the_top_on_the_structures_mesh": 0.0, "parting_B1–H2_Å": 1.95, "bonded": "B to 3 Rh; H to 1 Rh (×2)"}, "after": {"eV_against_the_top_on_the_structures_mesh": -0.24, "parting_B1–H2_Å": 3.19, "bonded": "B to 3 Rh; H to 3 Rh; H to 1 Rh"}}, "at_the_top": {"bonds_to_the_slab_Å": {"B1–Rh(s)": [2.11, 2.12, 2.13], "H2–Rh(s)": [1.58], "H3–Rh(s)": [1.64]}, "own_bonds_Å": {"B1–H3": 1.48, "B1–H4": 1.21}, "bader_charge_e": 0.11, "bader_charges_e": {"B1": 0.87, "H2": -0.05, "H3": -0.18, "H4": -0.54}, "work_function_eV": {"clean": 5.43, "with_it": 5.39}, "d_band_centre_of_the_bonded_atoms_when_clean_eV": -1.77, "largest_move_of_a_slab_atom_Å": 0.14, "wavenumbers_cm-1": "276i 248 309 316 420 489 548 724 933 1806 1982 2501", "structure_Å": "B1 0.00 0.00 1.50; H2 1.75 -0.85 1.68; H3 0.12 1.46 1.72; H4 -0.28 -0.28 2.64; Rh(s) -1.35 -0.78 0.06; Rh(s) 1.41 -0.78 0.13; Rh(s) 0.03 1.59 0.09"}}, "notes": ["No barrier was sought between the gas and its adsorbed state."], "run_times": ["a search for a fragment's poses with the learned potential PET-MAD (68 atoms): 117 s on 16 vCPUs (AMD EPYC).", "a search for a step's saddles with the learned potential PET-MAD (68 atoms): 536 s on 16 vCPUs (AMD EPYC).", "rev-vdW-DF2 search for a saddle and its ends in our DFT code, with the learned potential PET-MAD choosing the steps (68 atoms): 689 s on 16 vCPUs (AMD EPYC).", "rev-vdW-DF2 relaxation of a slab in our DFT code (64 atoms): 27 s on 16 vCPUs (AMD EPYC).", "rev-vdW-DF2 single point on a slab in our DFT code, with a search for lower electronic states, 3 runs (64 to 68 atoms): 21 to 290 s each on 16 vCPUs (AMD EPYC).", "r²SCAN+rVV10 single point on a slab in our DFT code, with a search for lower electronic states, 2 runs (64 to 68 atoms): 103 to 143 s each on 16 vCPUs (AMD EPYC).", "optB88-vdW single point on a slab in our DFT code, with a search for lower electronic states, 2 runs (64 to 68 atoms): 43 to 44 s each on 16 vCPUs (AMD EPYC).", "RPBE single point on a slab in our DFT code, with a search for lower electronic states, 2 runs (64 to 68 atoms): 26 to 66 s each on 16 vCPUs (AMD EPYC).", "searches for saddles and their ends with a learned potential, and not DFT (68 atoms): 16 s on one shared H100.", "rev-vdW-DF2 force constants of an adsorbate by finite differences in our DFT code (68 atoms): 232 s on 16 vCPUs (AMD EPYC)."]}